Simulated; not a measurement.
{"formula": "LiPb2NiO6", "space_group": "P1", "property": "relaxed structure and formation energy", "method": {"name": "r²SCAN+U (U = 2.4 eV on Ni)", "program": "dft", "known_error": "On oxides and halides with a U in our tests, it missed measured formation enthalpies by 0.03 eV per atom and volumes by 1% on average. Its competing phases and elements may have used any of our builds. Put on one zero, their energies agreed within 0.13 meV per atom in nine of ten, but about one magnetic run in fifty ended in another state."}, "notes": ["A learned potential took the relaxation's first steps, and DFT finished it. No distortion of lower symmetry was looked for, except any that an order of spins or orbitals brings, so the crystal may be unstable against one.", "The values with spin–orbit coupling rest on a further run, with no atom moved and the spins started along c. All the others leave it out. In our tests on four compounds of Pb, formation energies lay 0.12 eV per atom below measured enthalpies on average without the coupling, and 0.03 below with it.", "The hull is built from a list of measured and predicted phases of these elements, in the same method. Most of those were relaxed by a learned potential and then loosely by DFT, which in a few left the potential's cell as it was.", "The energies of the metals with a U, and of O₂, F₂ and Cl₂, each have a shift that is fitted to measured formation enthalpies.", "A label such as Pb1 counts that element's sites, in the structure's order.", "The formation energy is relative to bcc Li, fcc Pb, Ni's fitted energy and O₂'s fitted energy.", "Our list of phases has no other structure of this formula, so none was compared.", "In our tests on oxides, the gap in r²SCAN with a U missed measured ones by 0.5 eV on average, and was about as often too wide as too narrow.", "r²SCAN+U can choose the wrong magnetic order, or give one to a crystal that really has none."], "caution": "Some of these results are doubtful; see the notes after them.", "values": {"formation_energy_eV_per_atom": -1.214, "energy_above_hull_meV_per_atom": 33, "band_gap_eV": 0.48, "gap_is_direct": true, "least_direct_gap_eV": 0.48, "density_g_per_cm3": 8.26, "volume_Å3_per_atom": 11.58, "magnetic_order": "ferromagnetic", "kind_of_order_is_decided_in_this_method": false, "net_moment_μB_per_formula_unit": 1.0, "formation_energy_with_spin_orbit_eV_per_atom": -1.165, "band_gap_with_spin_orbit_eV": 0.5, "dimensions_of_bonding": 3, "is_polar": true, "nearest_neighbours_Å": {"Ni–O": 1.89, "Li–O": 1.96, "Pb–O": 2.1}, "neighbours": {"Li": "6 O at 1.96 to 2.42 Å [LiO₆ octahedron, uneven bonds, angles 75 to 106°]", "Pb1 and Pb2": "6 O at 2.10 to 2.31 Å [PbO₆ octahedron, angles 68 to 109°]", "Ni": "6 O at 1.89 to 2.11 Å [NiO₆ octahedron, uneven bonds, angles 83 to 95°]", "O1, O2 and O3": "1 Ni at 1.90 to 2.09 Å, 1 Li at 2.02 to 2.25 Å and 2 Pb at 2.12 to 2.31 Å", "O4 and O6": "1 Ni at 1.89 to 1.90 Å, 2 Pb at 2.15 to 2.31 Å and 1 Li at 2.37 to 2.42 Å", "O5": "1 Li at 1.96 Å, 2 Pb at 2.10 and 2.23 Å and 1 Ni at 2.11 Å"}, "shortest_distances_of_other_pairs_Å": {"Pb–Ni": 2.94, "Li–Pb": 3.12, "Li–Ni": 3.65, "Pb–Pb": 3.77}, "lowest_mixture_of_other_formulas": [{"formula": "PbO2", "space_group": "P4_2/mnm", "share_of_atoms": 0.45, "formation_energy_eV_per_atom": -1.063, "structure_is_from": "the Materials Project"}, {"formula": "Li2NiO3", "space_group": "C2/m", "share_of_atoms": 0.3, "formation_energy_eV_per_atom": -1.604, "structure_is_from": "the Materials Project"}, {"formula": "PbNiO3", "space_group": "R3c", "share_of_atoms": 0.25, "formation_energy_eV_per_atom": -1.15, "structure_is_from": "the Materials Project"}], "energy_above_that_mixture_meV_per_atom": 33}, "structure": {"cell": {"a": 5.284, "b": 5.295, "c": 5.582, "alpha": 63.6, "beta": 61.76, "gamma": 61.33}, "sites": [["Li", "1a", 0, 0, 0], ["Pb", "1a", 0.2639, 0.2704, 0.1886], ["Pb", "1a", 0.7755, 0.783, 0.6661], ["Ni", "1a", 0.4717, 0.478, 0.5661], ["O", "1a", 0.1153, 0.3748, 0.8187], ["O", "1a", 0.1992, 0.8528, 0.3389], ["O", "1a", 0.367, 0.6818, 0.8258], ["O", "1a", 0.583, 0.2238, 0.353], ["O", "1a", 0.6856, 0.1033, 0.8473], ["O", "1a", 0.8279, 0.5876, 0.3546]], "relaxed_in": "r²SCAN+U (U = 2.4 eV on Ni)", "before_relaxation": {"source": "a calculated one from the Alexandria database", "space_group": "P1", "cell": {"a": 5.354, "b": 5.369, "c": 5.67, "alpha": 63.75, "beta": 61.89, "gamma": 61.37}, "sites": [["Li", "1a", 0, 0, 0], ["Pb", "1a", 0.2639, 0.2714, 0.186], ["Pb", "1a", 0.7759, 0.7847, 0.6633], ["Ni", "1a", 0.4713, 0.4781, 0.5663], ["O", "1a", 0.1142, 0.3767, 0.8187], ["O", "1a", 0.1989, 0.8532, 0.3384], ["O", "1a", 0.3675, 0.6814, 0.8263], ["O", "1a", 0.582, 0.2238, 0.3534], ["O", "1a", 0.6843, 0.1046, 0.8461], ["O", "1a", 0.8272, 0.5882, 0.3544]]}}, "notes_on_the_results": {"notes": ["Through its 6 O, Li shares a face with 1 Pb, edges with 3 Pb, and corners with 3 Pb and 6 Ni. Through its 6 O, Pb1 shares a face with 1 Ni, edges with 3 Li, and corners with 6 Pb (Pb–O–Pb 119 to 127°) and 3 Ni. Through its 6 O, Pb2 shares a face with 1 Li, edges with 3 Ni, and corners with 3 Li and 6 Pb (Pb–O–Pb 119 to 127°). Through its 6 O, Ni shares a face with 1 Pb, edges with 3 Pb, and corners with 6 Li and 3 Pb.", "The relaxed crystal is itself among the listed phases, one from Alexandria.", "The magnetic order is undecided, since the lowest states are too close to rank with confidence.", "The gap depends on the order: in r²SCAN+U and on the same k-points, another state, with opposed spins and no net moment, has a gap that is 0.08 eV wider.", "Occupations of the d shells' natural orbitals, out of 1 for each spin, with U = 2.4 eV on Ni: Ni, majority 1.00, 0.99 × 3, 0.60 and minority 0.99 × 3, 0.36, 0.24.", "The electrons with a U may settle in several states, and this is the lowest that a search found in this cell.", "The band gap is direct, at Γ. Both edges of the gap belong to the majority spin.", "Spin–orbit coupling changes the gap by at most a third, and on average narrows the direct gaps by under a third of the least one, so the bands are taken not to be inverted by it."]}, "run_times": {"relaxation_and_ground_state": ["The learned potential PET-OMat, first guess at the structure, which DFT may not use (10 atoms): 8 s on 4 vCPUs (AMD EPYC).", "r²SCAN+U single point, 10 runs (10 atoms): from 6 s (48 k-points, spin-polarised, light settings) to 19 s (80 k-points, spin-polarised) on 4 vCPUs (AMD EPYC), summing to 2.0 min.", "r²SCAN+U single point, 14 runs (spin-polarised): from 8 s (10 atoms, 144 k-points, light settings) to 38 s (20 atoms, 196 k-points) on 16 vCPUs, summing to 3.5 min.", "r²SCAN+U search for the lowest filling of the orbitals, 3 runs (10 atoms, 3×3×3 k-mesh, spin-polarised, light settings): 9 to 18 s each on 4 vCPUs (AMD EPYC), summing to 38 s.", "r²SCAN+U relaxation (10 atoms, 180 k-points, spin-polarised, 7 steps): 22 s on 16 vCPUs (AMD EPYC).", "r²SCAN+U single point with band energies, 3 runs (10 atoms, spin-polarised): from 11 s (5×5×5 k-mesh, bands at 19 k-points) to 50 s (392 k-points, bands at 505 k-points) on 16 vCPUs (Intel Xeon), summing to 93 s.", "r²SCAN+U+SOC single point with band energies, 2 runs (10 atoms, 5×5×5 k-mesh): 38 s (bands at 19 k-points) and 45 s (with a search for the band edges over many further k-points) on 16 vCPUs (Intel Xeon).", "Together these used 2.0 vCPU-hours."]}}